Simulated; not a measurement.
{"formula": "FrKSb3", "space_group": "Fmmm", "property": "electric field gradients and quadrupole couplings", "method": {"name": "r²SCAN+rVV10", "program": "dft", "known_error": "In our tests on 74 crystals, 83 quadrupole couplings of various elements lay typically 10% from the measured ones, and within 25% four times in five, though small ones can be far off."}, "notes": ["The gradients are for atoms at rest. Vzz is the tensor's principal value of largest size. A coupling is the size of eQVzz/h, for the isotope's tabulated quadrupole moment Q (Stone, IAEA, INDC(NDS)-0833, 2021). A site's number counts its element's sites in the structure's order.", "Spin–orbit coupling is left out, which can move the gradients at and beside Sb. In our tests it moved some heavy elements' by next to nothing, and Bi's in Bi₂Se₃ by over half.", "We haven't compared a gradient at Fr with measurement, so the known error doesn't cover it.", "The remaining notes are on the crystal's structure and ground state.", "Nearly all the compounds of Fr from which the hull is built are copies of like elements' compounds, so a missing competing phase is likelier than usual."], "caution": "Some of these results are doubtful; see the notes after them.", "values": {"sites": {"Fr": {"Vzz_1e21_V_per_m2": 14.0, "asymmetry": 0.52}, "K": {"Vzz_1e21_V_per_m2": -0.47, "asymmetry": 0.93, "isotope": "39K", "quadrupole_coupling_size_MHz": 0.686, "highest_NQR_line_MHz": 0.39}, "Sb1": {"Vzz_1e21_V_per_m2": -29.3, "asymmetry": 0.66, "Vzz_axis": "along b", "isotope": "121Sb", "quadrupole_coupling_size_MHz": 384, "highest_NQR_line_MHz": 108}, "Sb2": {"Vzz_1e21_V_per_m2": -29.6, "asymmetry": 0.43, "Vzz_axis": "along b", "isotope": "121Sb", "quadrupole_coupling_size_MHz": 389, "highest_NQR_line_MHz": 113}}}, "structure": {"cell": {"a": 9.024, "b": 10.897, "c": 17.782}, "sites": [["Fr", "8f", 0.25, 0.25, 0.25], ["K", "8h", 0, 0.2342, 0], ["Sb", "8i", 0, 0, 0.1503], ["Sb", "16n", 0.2259, 0, 0.4219]], "relaxed_in": "r²SCAN+rVV10", "starting_structure": "a guess, made by putting other elements into another crystal's structure, with its cell estimated from like compounds, by learned potentials and a fit to DFT's volumes"}, "ground_state": {"method": "r²SCAN+rVV10", "program": "dft", "energy_above_hull_meV_per_atom": 36, "magnetic_order": "none"}, "notes_on_the_results": {"notes": ["By Löwdin's projections, Sb1's p orbital along the axis of Vzz holds 1.56 electrons, and the two across it 1.10 each on average; Sb2's p orbital along the axis of Vzz holds 1.52 electrons, and the two across it 1.05 each on average. These counts move charge from anions to cations, so they compare only between sites with like neighbours, and to about 0.03 electron. In our tests such counts followed large changes of a gradient, but not always those of about 10%.", "At Fr and K, a coarser mesh of k-points may change the gradient by up to a quarter, or by 0.04 × 10²¹ V/m² where it is small.", "Where the asymmetry is near 1, Vzz's sign and axis say little.", "The remaining notes are on the crystal's structure and ground state.", "The ground state's bands, in r²SCAN+rVV10, touch or overlap only slightly, and that functional can close a real gap."]}, "run_times": {"this_property": ["r²SCAN+rVV10 single point with electric field gradients, 2 runs (10 atoms): 24 s (972 k-points) and 33 s (432 k-points) on 16 vCPUs.", "r²SCAN+rVV10 single point (10 atoms, 192 k-points): 33 s on 16 vCPUs (Intel Xeon).", "Together these used 24 vCPU-minutes."]}}